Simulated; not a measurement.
{"formula": "RbCa(CO3)F", "space_group": "P-62m", "property": "infrared spectrum", "method": {"name": "r²SCAN, from the harmonic vibrations at Γ and the Born charges", "program": "dft", "known_error": "In our tests of r²SCAN on 200 measured infrared and Raman lines of 41 crystals, half of the frequencies were within 1.6% and nine in ten within 7%, soft ones worst, but no intensity was compared with a measurement."}, "notes": ["By symmetry, the optical modes are 6A1′ + 6E″, seen in Raman spectra alone; 6A2″, seen in infrared spectra alone; 14E′, seen in both Raman and infrared spectra; and 2A1″ + 6A2′, seen in neither.", "Only a few kinds of bond are examined in naming a mode's motion, so it may also stretch others.", "The lines are at their harmonic, transverse frequencies. Stability away from Γ wasn't calculated. Intensities are areas, averaged over directions and for a mole of the formula as it's written. A relative one has the largest as 100, and is null where symmetry forbids the line. Brackets give the direction of the field that is absorbed. Only the main shares of the kinetic energy are given.", "The remaining notes are on the crystal's structure and ground state.", "The gap in r²SCAN is typically 20 to 30% too narrow, by our tests."], "structure": {"cell": {"a": 9.163, "c": 4.433}, "sites": [["Rb", "3f", 0.2812, 0, 0], ["Ca", "3g", 0.6125, 0, 0.5], ["C", "1b", 0, 0, 0.5], ["C", "2d", "1/3", "2/3", 0.5], ["O", "3g", 0.8599, 0, 0.5], ["O", "6k", 0.2054, 0.516, 0.5], ["F", "3f", 0.6157, 0, 0]], "relaxed_in": "r²SCAN", "starting_structure": "a measured one from the Crystallography Open Database"}, "values": {"infrared_active_lines": 20, "strongest_line_cm-1": 1441, "its_intensity_km_per_mol": 2428, "total_intensity_km_per_mol": 3775, "highest_polar_longitudinal_frequency_cm-1": 1535, "lines": [{"frequency_cm-1": 59, "symmetry": "A2′", "relative_intensity": null, "raman_active": false, "kinetic_energy": "Rb 90%"}, {"frequency_cm-1": 65, "symmetry": "E″", "relative_intensity": null, "raman_active": true, "kinetic_energy": "O 66%, Ca 19%", "motion": "turns CO₃ groups"}, {"frequency_cm-1": 78, "symmetry": "E″", "relative_intensity": null, "raman_active": true, "kinetic_energy": "Rb 93%"}, {"frequency_cm-1": 79, "symmetry": "A1′", "relative_intensity": null, "raman_active": true, "kinetic_energy": "Rb 93%"}, {"frequency_cm-1": 79, "symmetry": "E′ (⊥ c)", "relative_intensity": 0, "raman_active": true, "kinetic_energy": "Rb 91%"}, {"frequency_cm-1": 87, "symmetry": "E′ (⊥ c)", "relative_intensity": 3, "raman_active": true, "kinetic_energy": "Rb 60%, F 21%"}, {"frequency_cm-1": 95, "symmetry": "A2′", "relative_intensity": null, "raman_active": false, "kinetic_energy": "O 96%", "motion": "turns CO₃ groups"}, {"frequency_cm-1": 104, "symmetry": "A2″ (∥ c)", "relative_intensity": 2, "raman_active": false, "kinetic_energy": "Rb 58%, O 20%"}, {"frequency_cm-1": 110, "symmetry": "E′ (⊥ c)", "relative_intensity": 0, "raman_active": true, "kinetic_energy": "F 76%"}, {"frequency_cm-1": 113, "symmetry": "A1′", "relative_intensity": null, "raman_active": true, "kinetic_energy": "F 84%"}, {"frequency_cm-1": 115, "symmetry": "A2″ (∥ c)", "relative_intensity": 0, "raman_active": false, "kinetic_energy": "O 80%, C 19%", "motion": "shifts CO₃ groups"}, {"frequency_cm-1": 120, "symmetry": "E″", "relative_intensity": null, "raman_active": true, "kinetic_energy": "O 55%, Ca 32%", "motion": "turns CO₃ groups"}, {"frequency_cm-1": 124, "symmetry": "A1″", "relative_intensity": null, "raman_active": false, "kinetic_energy": "O 78%, C 22%", "motion": "shifts CO₃ groups"}, {"frequency_cm-1": 126, "symmetry": "A2′", "relative_intensity": null, "raman_active": false, "kinetic_energy": "F 85%"}, {"frequency_cm-1": 139, "symmetry": "E′ (⊥ c)", "relative_intensity": 1, "raman_active": true, "kinetic_energy": "F 63%, O 16%"}, {"frequency_cm-1": 165, "symmetry": "A2″ (∥ c)", "relative_intensity": 2, "raman_active": false, "kinetic_energy": "Ca 40%, O 36%"}, {"frequency_cm-1": 169, "symmetry": "E″", "relative_intensity": null, "raman_active": true, "kinetic_energy": "O 99%", "motion": "turns CO₃ groups"}, {"frequency_cm-1": 185, "symmetry": "E″", "relative_intensity": null, "raman_active": true, "kinetic_energy": "O 73%, Ca 20%", "motion": "turns CO₃ groups"}, {"frequency_cm-1": 192, "symmetry": "E′ (⊥ c)", "relative_intensity": 0, "raman_active": true, "kinetic_energy": "O 35%, Ca 30%, F 24%"}, {"frequency_cm-1": 226, "symmetry": "E′ (⊥ c)", "relative_intensity": 0, "raman_active": true, "kinetic_energy": "O 79%, C 21%", "motion": "shifts CO₃ groups"}, {"frequency_cm-1": 237, "symmetry": "A1′", "relative_intensity": null, "raman_active": true, "kinetic_energy": "O 44%, Ca 42%"}, {"frequency_cm-1": 255, "symmetry": "A2′", "relative_intensity": null, "raman_active": false, "kinetic_energy": "O 98%", "motion": "turns CO₃ groups"}, {"frequency_cm-1": 259, "symmetry": "E′ (⊥ c)", "relative_intensity": 3, "raman_active": true, "kinetic_energy": "Ca 53%, O 40%"}, {"frequency_cm-1": 273, "symmetry": "E′ (⊥ c)", "relative_intensity": 19, "raman_active": true, "kinetic_energy": "Ca 65%, O 29%"}, {"frequency_cm-1": 282, "symmetry": "A2′", "relative_intensity": null, "raman_active": false, "kinetic_energy": "Ca 87%"}, {"frequency_cm-1": 292, "symmetry": "A1′", "relative_intensity": null, "raman_active": true, "kinetic_energy": "O 52%, Ca 47%"}, {"frequency_cm-1": 411, "symmetry": "E″", "relative_intensity": null, "raman_active": true, "kinetic_energy": "F 71%, Ca 29%"}, {"frequency_cm-1": 411, "symmetry": "A2″ (∥ c)", "relative_intensity": 11, "raman_active": false, "kinetic_energy": "F 71%, Ca 29%"}, {"frequency_cm-1": 701, "symmetry": "E′ (⊥ c)", "relative_intensity": 0, "raman_active": true, "kinetic_energy": "O 89%", "motion": "bends CO₃ groups"}, {"frequency_cm-1": 712, "symmetry": "E′ (⊥ c)", "relative_intensity": 1, "raman_active": true, "kinetic_energy": "O 93%", "motion": "bends CO₃ groups"}, {"frequency_cm-1": 722, "symmetry": "E′ (⊥ c)", "relative_intensity": 0, "raman_active": true, "kinetic_energy": "O 94%", "motion": "bends CO₃ groups"}, {"frequency_cm-1": 847, "symmetry": "A1″", "relative_intensity": null, "raman_active": false, "kinetic_energy": "C 78%, O 22%", "motion": "bends CO₃ groups"}, {"frequency_cm-1": 847, "symmetry": "A2″ (∥ c)", "relative_intensity": 1, "raman_active": false, "kinetic_energy": "C 78%, O 22%", "motion": "bends CO₃ groups"}, {"frequency_cm-1": 857, "symmetry": "A2″ (∥ c)", "relative_intensity": 0, "raman_active": false, "kinetic_energy": "C 81%, O 19%", "motion": "bends CO₃ groups"}, {"frequency_cm-1": 1066, "symmetry": "A2′", "relative_intensity": null, "raman_active": false, "kinetic_energy": "O 100%", "motion": "stretches C–O symmetrically"}, {"frequency_cm-1": 1068, "symmetry": "A1′", "relative_intensity": null, "raman_active": true, "kinetic_energy": "O 100%", "motion": "stretches C–O symmetrically"}, {"frequency_cm-1": 1135, "symmetry": "A1′", "relative_intensity": null, "raman_active": true, "kinetic_energy": "O 100%", "motion": "stretches C–O symmetrically"}, {"frequency_cm-1": 1441, "symmetry": "E′ (⊥ c)", "relative_intensity": 100, "raman_active": true, "kinetic_energy": "C 74%, O 26%", "motion": "stretches C–O antisymmetrically"}, {"frequency_cm-1": 1482, "symmetry": "E′ (⊥ c)", "relative_intensity": 8, "raman_active": true, "kinetic_energy": "C 72%, O 28%", "motion": "stretches C–O antisymmetrically"}, {"frequency_cm-1": 1498, "symmetry": "E′ (⊥ c)", "relative_intensity": 0, "raman_active": true, "kinetic_energy": "C 72%, O 28%", "motion": "stretches C–O antisymmetrically"}]}, "ground_state": {"method": "r²SCAN", "program": "dft", "energy_above_hull_meV_per_atom": 0, "magnetic_order": "none"}, "notes_on_the_results": {"notes": ["The Born charges, as means over directions and each element's atoms, are 1.24 for Rb, 2.40 for Ca, 2.09 for C, −1.50 for O and −1.22 for F. A line's dipole needn't follow from the mean Born charges, since their principal values run from 0.20 to 3.24 for C, from −2.80 to −0.67 for O and from −1.71 to −0.94 for F."]}, "run_times": {"this_property": ["r²SCAN DFPT Γ-point phonons, permittivity and Born charges with their ground state (21 atoms, 45 k-points, further k-points of its own for the field's response): 40 s on 16 vCPUs (AMD EPYC)."]}}